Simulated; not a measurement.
{"formula": "Cd4Te3S", "space_group": "Pmm2", "property": "point defect", "of": {"defect": "Li on Cd's site", "site": ["Cd", "1b", 0, 0.5, 0.0561]}, "method": {"name": "r²SCAN+rVV10 supercell at one k-point, searched from several starting structures in PBEsol, corrected for its size, and set against HSE06's band edges", "program": "VASP 6.6.1, with our DFT code for the band edges and the permittivity, and pydefect 0.10.1 for the correction", "known_error": "Twenty-four acceptors' levels were 0.26 eV from measured ones on average, and mostly too deep; formation energies were 0.5 eV off for Schottky and Frenkel pairs, nearly all in halides, and a like calculation of neutral oxygen vacancies was 0.8 eV off."}, "notes": ["Only the nearest neighbours are listed, so longer bonds may be left out.", "The remaining notes are on the crystal's structure and ground state.", "Without spin–orbit coupling, a narrow gap in r²SCAN+rVV10 of a compound of Sb, Te, Hg or Tl can be too wide as well as too narrow.", "With spin–orbit coupling a gap in r²SCAN+rVV10 is usually too narrow, so it needn't be nearer the real one than the gap without."], "caution": "Some of these results are doubtful; see the notes after them.", "values": {"host_band_gap_eV": 1.35, "stable_charges": [0, -1], "transition_levels": [{"charges": "0/-1", "above_valence_band_eV": 0.04, "below_conduction_band_eV": 1.31, "kind": "shallow acceptor"}], "formation_energy_with_fermi_level_at_valence_band_top_eV": {"0": 0.91, "-1": 0.95}, "formation_energy_with_fermi_level_in_mid_gap_eV": 0.28, "growth_for_these_energies": {"favours_the_defect": "most", "chemical_potentials_from_elements_at_0_K_eV": {"Li": -2.0, "Cd": -1.03}, "in_equilibrium_with": ["the phases into which the crystal would decompose, in its place", "elemental Te", "solid CdS from the Materials Project", "solid CdTe from the Materials Project", "solid Li₂S from the Materials Project"]}}, "structure": {"cell": {"a": 4.493, "b": 9.017, "c": 6.305}, "sites": [["Cd", "1a", 0, 0, 0], ["Cd", "1b", 0, 0.5, 0.0561], ["Cd", "2h", 0.5, 0.2697, 0.4989], ["Te", "1c", 0.5, 0, 0.2673], ["Te", "2g", 0, 0.2628, 0.7653], ["S", "1d", 0.5, 0.5, 0.2623]], "relaxed_in": "r²SCAN+rVV10", "starting_structure": "a calculated one, made by putting other elements into a structure from the Materials Project or the Crystallography Open Database and relaxing it with the learned potential PET-OMat"}, "ground_state": {"method": "r²SCAN+rVV10", "program": "our DFT code", "energy_above_hull_meV_per_atom": 21, "magnetic_order": "none"}, "notes_on_the_results": {"notes": ["Charges from +1 to −1 were calculated, in a supercell of 48 atoms whose images lie 11.0 Å apart. There, at one mean-value k-point, away from Γ, VASP relaxed twelve defect structures with PBEsol, and then, with r²SCAN+rVV10, the best at each charge that the defect held. A relaxation stops, often at its first step in the second functional, once it is predicted to gain under 4 meV more in the first or 8 meV in the second, and that gain is counted. One that runs out of steps may have up to 50 meV left. The size correction (after Kumagai and Oba) uses a static permittivity of 10.3 to 10.6 by axis. Of three sites it is on the one that is lowest at a charge of −1, by 0.17 and 0.33 eV in PBEsol. Its other charges were started only there, and on another site its levels may differ.", "Aligned by the mean electrostatic potential, HSE06's valence-band top lies 0.23 eV below r²SCAN+rVV10's, and its conduction-band bottom 0.21 eV above r²SCAN+rVV10's, whose gap is 0.91 eV with the supercell's settings. These values leave out spin–orbit coupling, which narrows the ground state's gap by 0.18 eV. Unless it is said below, a deep level stays put while those edges move, so its depth changes by that edge's shift.", "The level (0/−1) is shallow: no deeper state of its hole was found by a search that began in PBEsol, and a hydrogen-like model with a calculated band mass of 0.35 free-electron masses binds it by roughly 0.044 eV.", "At a charge of −1, it has 2 S at 2.54 Å and 2 Te at 2.78 Å, where Cd had 2 S at 2.60 Å and 2 Te at 2.82 Å.", "These energies put the crystal 21 meV per atom above its competing phases of other formulas, which is within the functional's error, so it is taken as level with them, which narrows the chemical potentials' range or fixes them.", "With the Fermi level at the valence-band top, the formation energy is 2.30 eV at a charge of +1. By these runs that charge is never stable, and in a larger cell the defect may not keep it.", "With the Fermi level less than 0.40 eV below the conduction-band bottom its energy is below zero, so it would form until it had pushed the Fermi level back.", "The remaining notes are on the crystal's structure and ground state.", "Another structure of this formula, one from Alexandria in space group Pmn2_1, lies 7 meV per atom below the crystal."]}, "run_times": {"this_property": ["Our DFT code, r²SCAN single point, 2 runs (8 atoms): 12 s (140 k-points) and 21 s (36 k-points) on 4 vCPUs (AMD EPYC).", "Our DFT code, r²SCAN single point with band energies, 4 runs (8 atoms): from 11 s (96 k-points, bands at 4 k-points) to 65 s (96 k-points, bands at 108 k-points) on 4 vCPUs, summing to 2.3 min.", "Our DFT code, HSE06 single point (8 atoms, 72 k-points): 81 s on 16 vCPUs (AMD EPYC).", "Our DFT code, r²SCAN DFPT Γ-point phonons, permittivity and Born charges with their ground state (8 atoms, 96 k-points, 350-point k-mesh for the density and further k-points of its own for the field's response): 9.9 min on 4 vCPUs (Intel Xeon Platinum 8488C).", "pydefect, finite-size charge corrections, 14 runs: 2 to 4 s each on 4 vCPUs (AMD EPYC), summing to 34 s.", "Its runs, timed or not, include those on the perfect crystal, and any on an element, but not those behind its hull of competing phases."]}}